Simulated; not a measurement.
{"formula": "K2Ag2SnSe4", "space_group": "P2/c", "property": "refractive index and optical absorption", "method": {"name": "r²SCAN+rVV10 by independent particles, moved to HSE06's gap, without excitons, local fields, phonons or spin–orbit coupling", "program": "dft", "known_error": "In our tests on 54 crystals with direct gaps over 1.2 eV, it missed the refractive index measured below the gap by 3% on average, while Abbe numbers were about a quarter too high, and absorption near the edge was often only half the measured."}, "notes": ["The onsets share the error of HSE06's gap. In our tests on 80 compounds of Cu or Ag, HSE06 missed the measured gap by 0.35 eV on average, and was usually too narrow.", "The remaining notes are on the crystal's structure and ground state.", "r²SCAN+rVV10 puts Cu's and Ag's filled d levels too high, so such a compound's gap is typically 0.6 to 1.1 eV too narrow, and can close."], "caution": "Some of these results are doubtful; see the notes after them.", "values": {"refractive_index_at_long_wavelengths": 2.44, "electronic_permittivity": 5.94, "refractive_index_at_589_nm": 2.76, "refractive_index_at_589_nm_by_polarisation": {"along b": 2.59, "along c": 2.77, "perpendicular to the bc plane": 2.92}, "birefringence_at_long_wavelengths": 0.207, "birefringence_at_589_nm": 0.332, "abbe_number": null, "onset_of_direct_absorption_at_1_per_μm_eV": 1.84, "onset_above_band_gap_eV": 0.05, "onset_of_direct_absorption_at_10_per_μm_eV": 2.65, "direct_absorption_at_589_nm_per_μm": 3.9, "efficiency_of_an_ideal_solar_cell_0.5_μm_thick_by_direct_absorption_percent": 25.1}, "structure": {"cell": {"a": 7.582, "b": 5.812, "c": 12.249, "beta": 113.65}, "sites": [["K", "2a", 0, 0, 0], ["K", "2e", 0, 0.4759, 0.25], ["Ag", "4g", 0.5019, 0.2495, 0.0298], ["Sn", "2f", 0.5, 0.7489, 0.25], ["Se", "4g", 0.2629, 0.0294, 0.8092], ["Se", "4g", 0.2638, 0.4762, 0.5739]], "relaxed_in": "r²SCAN+rVV10", "starting_structure": "a measured one from the Crystallography Open Database"}, "ground_state": {"method": "r²SCAN+rVV10", "program": "dft", "energy_above_hull_meV_per_atom": 0, "magnetic_order": "none"}, "notes_on_the_results": {"notes": ["Every transition is moved up by 0.52 eV, which makes the least direct gap 1.79 eV, as in HSE06. That is also its band gap.", "The transition across r²SCAN+rVV10's least direct gap, at Γ, is allowed: its Kane energy 2|p|²/m is 1.97 eV, as a mean over polarisations.", "Some polarisation reaches 1 per μm at 1.80 eV, and at 2.07 eV all of them do, a spread of 0.28 eV. The first polarisation lies perpendicular to the bc plane and the last along c, 90° apart.", "Up to 9 eV, the mean ε₂, smoothed by 0.1 eV, has peaks of 2.8 at 2.9 eV and 7.0 at 6.8 eV.", "Light of 589 nm lies above the direct gap, so the index there is the real part of a complex one, which we haven't tested and which can change fast with the wavelength. The mean index rises by 0.0979 from 656 to 486 nm, for an Abbe number of 18.0, which doesn't count, since the crystal absorbs at or near those wavelengths.", "Sunlight (AM1.5G) offers 19.9 mA/cm² above the band gap of 1.79 eV, of which a film 500 nm thick on a mirror, with no reflection at its front, absorbs 18.3. With only the radiative loss of a perfect absorber with that gap, a film's efficiency would be 25.1%.", "Spin–orbit coupling, which is left out, narrows the least direct gap by 0.05 eV, and may move the onsets by as much."]}, "run_times": {"this_property": ["HSE06 single point with band energies (18 atoms, 36 k-points, bands at 5 k-points): 46 s on 32 vCPUs (AMD EPYC).", "r²SCAN+rVV10 single point with independent-particle optics (18 atoms, 36 k-points, 18-point k-mesh for the optics, 223 bands, k·p interpolation between the k-points): 2.0 min on 4 vCPUs (AMD EPYC).", "r²SCAN+rVV10 single point with independent-particle optics (18 atoms, 36 k-points, 1 k-point for the optics, 28 empty bands): 17 s on 16 vCPUs (AMD EPYC).", "Together these used 37 vCPU-minutes."]}}